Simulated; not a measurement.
{"formula": "Co21Sn2B6", "space_group": "Fm-3m", "property": "Raman spectrum", "method": {"name": "harmonic modes at Γ, from force constants by displacements in r²SCAN", "program": "The DFT code, with our own scripts for the modes and their symmetries", "known_error": "In our tests on 8 metals, half of 23 measured Raman lines were met within 2.1%, but three were 13 to 15% off."}, "notes": ["Only a few kinds of bond are examined in naming a mode's motion, so it may also stretch others.", "The lines' areas aren't calculated.", "Scattering by magnons is left out.", "The k-points can move a metal's low modes far: in our tests a denser mesh raised one by half in one metal, and made a large imaginary one real in another.", "The values leave out spin–orbit coupling.", "The remaining notes are on the crystal's structure and ground state.", "r²SCAN puts the magnetic metals Cr, Fe and Co too low in energy beside many of their compounds, so one that has been made can seem unstable, most of all where that element is among its competing phases. r²SCAN puts grey tin, the reference for Sn, about 0.1 eV per atom too far below white tin, the metal (against the real difference in Mehl et al., arXiv:2010.07168). So a metal's formation energy can be about 0.1 eV too high for each Sn atom, as our fit to measured intermetallics also finds, with a wide scatter. That changes its energy above the hull only where elemental Sn is a competing phase.", "r²SCAN can give a metal moments that are too large, or that the real one lacks, and can choose the wrong order."], "caution": "Some of these results are doubtful; see the notes after them.", "values": {"lines_allowed_by_symmetry": 13, "strongest_line_cm-1": null, "strongest_line_percent_of_area": null, "strongest_line_efficiency_1e-9_per_cm_per_sr": null, "total_efficiency_1e-9_per_cm_per_sr": null, "lines": [{"frequency_cm-1": 100, "symmetry": "T2g", "kinetic_energy_and_motion": "Sn 64%, Co 36%"}, {"frequency_cm-1": 139, "symmetry": "Eg", "kinetic_energy_and_motion": "Co 94%"}, {"frequency_cm-1": 190, "symmetry": "T2g", "kinetic_energy_and_motion": "Co 98%"}, {"frequency_cm-1": 213, "symmetry": "A1g", "kinetic_energy_and_motion": "Co 85%, B 15%"}, {"frequency_cm-1": 230, "symmetry": "T2g", "kinetic_energy_and_motion": "Co 90%"}, {"frequency_cm-1": 237, "symmetry": "Eg", "kinetic_energy_and_motion": "Co 93%"}, {"frequency_cm-1": 251, "symmetry": "T2g", "kinetic_energy_and_motion": "Co 87%"}, {"frequency_cm-1": 260, "symmetry": "A1g", "kinetic_energy_and_motion": "Co 96%"}, {"frequency_cm-1": 266, "symmetry": "T2g", "kinetic_energy_and_motion": "Co 82%"}, {"frequency_cm-1": 287, "symmetry": "Eg", "kinetic_energy_and_motion": "Co 98%"}, {"frequency_cm-1": 441, "symmetry": "A1g", "kinetic_energy_and_motion": "B 81%, Co 19%; stretches Co–B"}, {"frequency_cm-1": 488, "symmetry": "Eg", "kinetic_energy_and_motion": "B 85%, Co 15%; stretches Co–B"}, {"frequency_cm-1": 509, "symmetry": "T2g", "kinetic_energy_and_motion": "B 93%; stretches Co–B"}], "optical_modes_by_where_symmetry_allows_them": {"Raman": "3A1g + 4Eg + 6T2g", "infrared": "8T1u", "neither Raman nor infrared": "A2g + 2A2u + 2Eu + 4T1g + 4T2u"}}, "structure": {"cell": {"a": 10.514}, "sites": [["Co", "4a", 0, 0, 0], ["Co", "32f", 0.3856, 0.3856, 0.3856], ["Co", "48h", 0, 0.1704, 0.1704], ["Sn", "8c", 0.25, 0.25, 0.25], ["B", "24e", 0.2737, 0, 0]], "relaxed_in": "r²SCAN", "starting_structure": "a calculated one from the Materials Project"}, "ground_state": {"method": "r²SCAN", "program": "dft", "energy_above_hull_meV_per_atom": 39, "magnetic_order": "ferromagnetic"}, "notes_on_the_results": {"notes": ["In r²SCAN the crystal has no gap, so any laser would be in resonance.", "Its stability wasn't tested further by a spectrum from frozen waves."]}, "run_times": {"this_property": ["r²SCAN finite-difference Γ-point phonons with their ground state (29 atoms, 7×7×7 k-mesh, spin-polarised): 43 min on 16 vCPUs (AMD EPYC)."]}}